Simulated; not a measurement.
{"formula": "CaCrF5", "space_group": "C2/c", "property": "Raman spectrum", "method": {"name": "harmonic modes at Γ, from force constants by displacements in r²SCAN+U, and Raman tensors by perturbation theory in PBEsol, with Placzek's formula for a powder's areas at 532 nm and 300 K, off resonance", "program": "The DFT code, with our own scripts for the modes, their symmetries and their areas", "known_error": "In our tests on 11 magnets with a gap, ten of them with a U, half of 62 measured Raman lines were met within 1.2%, and nine in ten within 3.8%."}, "notes": ["Strongest means of largest area. Widths aren't calculated, and a narrow line may stand taller.", "At third order the DFT code takes a magnet only in a GGA without a U, whose gap is usually far too narrow, and the response may then be several times too large. So the lines' areas, the permittivity and any longitudinal frequency are unsettled, and nothing that rests on them counts as a value.", "Only a few kinds of bond are examined in naming a mode's motion, so it may also stretch others.", "Scattering by magnons is left out.", "The remaining notes are on the crystal's structure and ground state.", "In our tests on five chlorides and bromides, the gap in r²SCAN with a U was up to 1.5 eV too narrow. We have tested no fluoride, whose gap may be several eV too narrow.", "r²SCAN+U can choose the wrong magnetic order, or give one to a crystal that really has none."], "caution": "Some of these results are doubtful; see the notes after them.", "values": {"lines_allowed_by_symmetry": 18, "strongest_line_cm-1": null, "strongest_line_percent_of_area": null, "strongest_line_efficiency_1e-9_per_cm_per_sr": null, "total_efficiency_1e-9_per_cm_per_sr": null, "lines": [{"frequency_cm-1": 42, "symmetry": "Bg", "area_percent_of_strongest": null, "kinetic_energy_and_motion": "F 100%"}, {"frequency_cm-1": 51, "symmetry": "Bg", "area_percent_of_strongest": null, "kinetic_energy_and_motion": "F 99%"}, {"frequency_cm-1": 71, "symmetry": "Ag", "area_percent_of_strongest": null, "kinetic_energy_and_motion": "F 100%"}, {"frequency_cm-1": 154, "symmetry": "Ag", "area_percent_of_strongest": null, "kinetic_energy_and_motion": "F 99%"}, {"frequency_cm-1": 177, "symmetry": "Ag", "area_percent_of_strongest": null, "kinetic_energy_and_motion": "Ca 53%, F 47%"}, {"frequency_cm-1": 207, "symmetry": "Ag", "area_percent_of_strongest": null, "kinetic_energy_and_motion": "F 63%, Ca 37%"}, {"frequency_cm-1": 236, "symmetry": "Bg", "area_percent_of_strongest": null, "kinetic_energy_and_motion": "Ca 54%, F 46%"}, {"frequency_cm-1": 237, "symmetry": "Ag", "area_percent_of_strongest": null, "kinetic_energy_and_motion": "F 96%"}, {"frequency_cm-1": 243, "symmetry": "Bg", "area_percent_of_strongest": null, "kinetic_energy_and_motion": "F 51%, Ca 49%"}, {"frequency_cm-1": 247, "symmetry": "Bg", "area_percent_of_strongest": null, "kinetic_energy_and_motion": "F 98%"}, {"frequency_cm-1": 263, "symmetry": "Bg", "area_percent_of_strongest": null, "kinetic_energy_and_motion": "F 90%"}, {"frequency_cm-1": 281, "symmetry": "Bg", "area_percent_of_strongest": null, "kinetic_energy_and_motion": "Ca 77%, F 23%"}, {"frequency_cm-1": 316, "symmetry": "Ag", "area_percent_of_strongest": null, "kinetic_energy_and_motion": "F 95%"}, {"frequency_cm-1": 480, "symmetry": "Bg", "area_percent_of_strongest": null, "kinetic_energy_and_motion": "F 100%; stretches Cr–F"}, {"frequency_cm-1": 485, "symmetry": "Ag", "area_percent_of_strongest": null, "kinetic_energy_and_motion": "F 100%; stretches Cr–F"}, {"frequency_cm-1": 518, "symmetry": "Bg", "area_percent_of_strongest": null, "kinetic_energy_and_motion": "F 97%; stretches Cr–F"}, {"frequency_cm-1": 588, "symmetry": "Ag", "area_percent_of_strongest": null, "kinetic_energy_and_motion": "F 100%; stretches Cr–F"}, {"frequency_cm-1": 623, "symmetry": "Bg", "area_percent_of_strongest": null, "kinetic_energy_and_motion": "F 97%; stretches Cr–F"}], "optical_modes_by_where_symmetry_allows_them": {"Raman": "8Ag + 10Bg", "infrared": "10Au + 11Bu"}, "mean_electronic_permittivity_in_PBEsol": null}, "structure": {"cell": {"a": 8.966, "b": 6.459, "c": 7.535, "beta": 114.91}, "sites": [["Ca", "4e", 0, 0.4554, 0.25], ["Cr", "4a", 0, 0, 0], ["F", "4e", 0, 0.0755, 0.25], ["F", "8f", 0.0124, 0.2933, 0.9712], ["F", "8f", 0.2299, 0.0219, 0.6186]], "relaxed_in": "r²SCAN+U (U = 1 eV on Cr)", "starting_structure": "a measured one from the Crystallography Open Database"}, "ground_state": {"method": "r²SCAN+U", "program": "dft", "energy_above_hull_meV_per_atom": 7, "magnetic_order": "antiferromagnetic"}, "notes_on_the_results": {"notes": ["Its lines under 50 cm⁻¹ aren't counted among the strongest, in the shares or in the efficiencies. They lie close to the laser's own line, and their areas go nearly as the inverse square of an unsure frequency. As calculated, and in percent of the strongest line above 50 cm⁻¹, the area is 6 at 42 cm⁻¹.", "By the unsettled areas, the line of largest area above 50 cm⁻¹, at 588 cm⁻¹ and of symmetry Ag, has an efficiency of 34.0 × 10⁻⁹ per cm and steradian, and 32% of the area of all the lines above 50 cm⁻¹. Together, they have 105 × 10⁻⁹ per cm and steradian.", "In the vibration at 588 cm⁻¹, with the largest move of an atom taken as 0.1 Å, the first-order changes of length include 0.00 to +0.10 Å for Cr–F (1.88 to 1.95 Å long, and changing most at 1.88) and −0.10 to 0.00 Å for Ca–F (2.20 to 2.45 Å long, and changing most at 2.20).", "For the three strongest lines above 50 cm⁻¹ by the unsettled areas, the sites with at least 15% of the kinetic energy are: F3 (74%) and F2 (26%) in the Ag line at 588 cm⁻¹; F2 (97%) in the Bg line at 247 cm⁻¹; Ca (53%) and F2 (35%) in the Ag line at 177 cm⁻¹. An element's sites are numbered in the structure's order.", "With a least direct gap of only 1.47 eV in PBEsol, the Raman strengths are rough, and in our test a gap of 1.2 eV gave ZnO the wrong strongest line. They grow fast as a gap narrows, so any error in the gap shows in them, and a laser of 2.33 eV that is near the real gap, or above it, gives other strengths, by resonance.", "A separate calculation of its harmonic spectrum, by frozen waves, found no imaginary mode at its own wavevectors."]}, "run_times": {"this_property": ["r²SCAN+U finite-difference Γ-point phonons with their ground state (14 atoms, 48 k-points, spin-polarised): 12 min on 16 vCPUs (AMD EPYC).", "PBEsol single point (14 atoms, 48 k-points, spin-polarised): 15 s on 4 vCPUs (AMD EPYC).", "PBEsol single point (14 atoms, 245 k-points, spin-polarised): 17 s on 16 vCPUs (AMD EPYC).", "PBEsol DFPT Raman tensors and χ⁽²⁾ with their ground state (14 atoms, 48 k-points, 4×4×4 k-mesh for the field's response in a reduced basis, spin-polarised): 14 min on 16 vCPUs (AMD EPYC).", "PBEsol single point with band energies, 3 runs (14 atoms, 245 k-points, spin-polarised): from 17 s (bands at 51 k-points) to 21 s (bands at 189 k-points) on 16 vCPUs (AMD EPYC), summing to 58 s.", "Together these used 7.2 vCPU-hours."]}}